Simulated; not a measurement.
{"formula": "MgNiW2O8", "space_group": "P1", "property": "relaxed structure and formation energy", "method": {"name": "r²SCAN+U (U = 2.4 eV on Ni and 3 eV on W)", "program": "dft", "known_error": "On oxides and halides with a U in our tests, it missed measured formation enthalpies by 0.03 eV per atom and volumes by 1% on average. Its competing phases and elements may have used any of our builds. Put on one zero, their energies agreed within 0.13 meV per atom in nine of ten, but about one magnetic run in fifty ended in another state."}, "notes": ["A learned potential took the relaxation's first steps, and DFT finished it. No distortion of lower symmetry was looked for, except any that an order of spins or orbitals brings, so the crystal may be unstable against one.", "The values with spin–orbit coupling rest on a further run, with no atom moved and the spins started along c. All the others leave it out.", "The hull is built from a list of measured and predicted phases of these elements, in the same method. Most of those were relaxed by a learned potential and then loosely by DFT, which in a few left the potential's cell as it was.", "The energies of the metals with a U, and of O₂, F₂ and Cl₂, each have a shift that is fitted to measured formation enthalpies.", "A label such as W1 counts that element's sites, in the structure's order.", "The formation energy is relative to hcp Mg, Ni's fitted energy, W's fitted energy and O₂'s fitted energy.", "The relaxed crystal is itself among the listed phases, one from the Materials Project.", "Its gap is called direct or indirect in the zone of the magnetic cell, which is twice as large as the crystal's primitive cell and folds its bands.", "The formation energy isn't corrected for spin–orbit coupling.", "In our tests on oxides of divalent Mn or Ni, the gap in r²SCAN with a U was mostly too narrow, by up to 1.8 eV.", "r²SCAN+U can choose the wrong magnetic order, or give one to a crystal that really has none."], "caution": "Some of these results are doubtful; see the notes after them.", "structure": {"cell": {"a": 4.919, "b": 5.709, "c": 5.769, "alpha": 69.64, "beta": 88.72, "gamma": 64.58}, "sites": [["Mg", "1a", 0, 0, 0], ["Ni", "1a", 0.5245, 0.9607, 0.6961], ["W", "1a", 0.2961, 0.426, 0.0394], ["W", "1a", 0.7614, 0.482, 0.3871], ["O", "1a", 0.1976, 0.2509, 0.3762], ["O", "1a", 0.2597, 0.2039, 0.8978], ["O", "1a", 0.2964, 0.7228, 0.7941], ["O", "1a", 0.3588, 0.6677, 0.2501], ["O", "1a", 0.7044, 0.2381, 0.1619], ["O", "1a", 0.7483, 0.2008, 0.653], ["O", "1a", 0.7751, 0.7057, 0.5234], ["O", "1a", 0.8587, 0.6876, 0.0411]], "relaxed_in": "r²SCAN+U (U = 2.4 eV on Ni and 3 eV on W)", "before_relaxation": {"source": "a calculated one from the Materials Project", "space_group": "P1", "cell": {"a": 5.031, "b": 5.755, "c": 5.842, "alpha": 70.37, "beta": 89.03, "gamma": 64.7}, "sites": [["Mg", "1a", 0, 0, 0], ["Ni", "1a", 0.5231, 0.955, 0.697], ["W", "1a", 0.2937, 0.4262, 0.0457], ["W", "1a", 0.7632, 0.4687, 0.3851], ["O", "1a", 0.1976, 0.2423, 0.3806], ["O", "1a", 0.2641, 0.1954, 0.9034], ["O", "1a", 0.2951, 0.7198, 0.7954], ["O", "1a", 0.3546, 0.6604, 0.2518], ["O", "1a", 0.7078, 0.2342, 0.1641], ["O", "1a", 0.7484, 0.1919, 0.6563], ["O", "1a", 0.7686, 0.7001, 0.5233], ["O", "1a", 0.8596, 0.6814, 0.0435]]}}, "values": {"formation_energy_eV_per_atom": -2.22, "energy_above_hull_meV_per_atom": 52, "band_gap_eV": 3.75, "gap_is_direct": false, "least_direct_gap_eV": 3.78, "density_g_per_cm3": 7.08, "volume_Å3_per_atom": 11.3, "magnetic_order": "antiferromagnetic", "kind_of_order_is_decided_in_this_method": true, "net_moment_μB_per_formula_unit": 0.0, "band_gap_with_spin_orbit_eV": 3.69, "dimensions_of_bonding": 3, "is_polar": true, "nearest_neighbours_Å": {"W–O": 1.74, "Mg–O": 1.99, "Ni–O": 2.01}, "neighbours": {"Mg": "6 O at 1.99 to 2.30 Å [MgO₆ octahedron, uneven bonds, angles 72 to 112°]", "Ni": "6 O at 2.01 to 2.21 Å [NiO₆ octahedron, angles 83 to 100°]", "W1 and W2": "6 O at 1.74 to 2.31 Å [WO₆ octahedron, uneven bonds, angles 73 to 108°]", "O1": "2 W at 1.99 and 2.01 Å and 1 Ni at 2.11 Å", "O2 and O6": "1 W at 1.80 to 1.82 Å, 1 Mg at 2.02 to 2.04 Å and 1 Ni at 2.05 to 2.12 Å", "O3": "1 W at 1.79 Å, 1 Ni at 2.04 Å (W–O–Ni 142°) and 1 Mg at 2.30 Å", "O4 and O5": "2 W (1 at 1.83 to 1.84 and 1 at 2.24 to 2.31 Å) and 1 Mg at 1.99 to 2.03 Å", "O7": "1 W at 1.74 Å and 1 Ni at 2.01 Å (W–O–Ni 142°)", "O8": "2 W at 2.03 and 2.10 Å, 1 Mg at 2.12 Å and 1 Ni at 2.21 Å"}, "shortest_distances_of_other_pairs_Å": {"Mg–W": 2.88, "Mg–Ni": 3.06, "W–W": 3.25, "Ni–W": 3.55}, "lowest_mixture_of_other_formulas": [{"formula": "MgWO4", "space_group": "P2/c", "share_of_atoms": 0.5, "formation_energy_eV_per_atom": -2.603, "structure_is_from": "the Materials Project"}, {"formula": "NiWO4", "space_group": "P2/c", "share_of_atoms": 0.5, "formation_energy_eV_per_atom": -1.94, "structure_is_from": "the Materials Project"}], "energy_above_that_mixture_meV_per_atom": 52}, "notes_on_the_results": {"notes": ["Through its 6 O, Mg shares a face with 1 W, edges with 2 Ni, and corners with 6 W. Through its 6 O, Ni shares edges with 2 Mg, and corners with 8 W. Through its 6 O, W1 shares a face with 1 Mg, edges with 2 W, and corners with 2 Mg and 4 Ni. Through its 6 O, W2 shares edges with 2 W, and corners with 4 Mg and 4 Ni.", "Learned potentials relaxed some other structures of this formula and put them higher, and DFT didn't calculate them, so one may still be lower. The nearest is in space group P-1, and is estimated to lie about 45 meV per atom higher.", "Occupations of the d shells' natural orbitals, out of 1 for each spin, with U = 2.4 eV on Ni and 3 eV on W: Ni, majority 1.00 × 3, 0.99 × 2 and minority 1.00 × 2, 0.99, 0.13, 0.12; W1, 0.39 × 2, 0.37, 0.34, 0.31 in both spins; W2, majority 0.39, 0.38, 0.35 × 2, 0.33 and minority 0.39, 0.38, 0.35, 0.34, 0.33."]}, "run_times": {"relaxation_and_ground_state": ["The learned potential PET-OMat, first guess at the structure, which DFT may not use (12 atoms): 15 s on 4 vCPUs (AMD EPYC).", "r²SCAN+U single point, 6 runs (12 atoms): from 11 s (72 k-points, light settings) to 23 s (80 k-points, spin-polarised, light settings) on 4 vCPUs (AMD EPYC), summing to 1.9 min.", "r²SCAN+U single point, 10 runs (spin-polarised): from 12 s (24 atoms, 36 k-points, light settings) to 58 s (24 atoms, 168 k-points) on 16 vCPUs (AMD EPYC), summing to 3.4 min.", "r²SCAN+U relaxation (12 atoms, 64 k-points, spin-polarised, 7 steps): 18 s on 16 vCPUs (AMD EPYC).", "r²SCAN+U single point with band energies, 4 runs (24 atoms, spin-polarised): from 17 s (24 k-points, bands at 13 k-points) to 95 s (168 k-points, bands at 155 k-points) on 16 vCPUs (AMD EPYC), summing to 4.6 min.", "r²SCAN+U+SOC single point with band energies (24 atoms, 24 k-points, bands at 13 k-points): 34 s on 16 vCPUs (AMD EPYC).", "Together these used 2.5 vCPU-hours."]}}